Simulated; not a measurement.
{"formula": "FrYS2", "space_group": "R-3m", "property": "spin–orbit splittings at the band edges", "method": {"name": "r²SCAN with spin–orbit coupling", "program": "dft", "known_error": "In our tests on 11 semiconductors with no atom heavier than tellurium, r²SCAN's split-off energies were typically 5% under the measured ones (in Carrier and Wei, arXiv:cond-mat/0403409), while its gaps are usually too narrow, and its spin splittings have had only one test against measurement (Sakano et al., arXiv:1205.3005)."}, "notes": ["The bands, and so the gap, were made self-consistent with spin–orbit coupling, with no atom moved.", "The crystal has an inversion, which with time reversal keeps every level twofold, so no band's spins are split.", "Coordinates of k are in the reciprocal axes of the conventional cell.", "The remaining notes are on the crystal's structure and ground state.", "Nearly all the compounds of Fr from which the hull is built are copies of like elements' compounds, so a missing competing phase is likelier than usual.", "The gap in r²SCAN+rVV10 is typically 20 to 30% too narrow, by our tests."], "structure": {"cell": {"a": 4.078, "c": 24.515}, "sites": [["Fr", "3a", 0, 0, 0], ["Y", "3b", 0, 0, 0.5], ["S", "6c", 0, 0, 0.2263]], "relaxed_in": "r²SCAN+rVV10", "starting_structure": "a guess, made by putting other elements into another crystal's structure, with its cell estimated from like compounds, by learned potentials and a fit to DFT's volumes"}, "values": {"r²SCAN_gap_without_the_coupling_eV": 2.49, "r²SCAN_gap_with_the_coupling_eV": 2.41, "valence_top_at": "Γ", "conduction_bottom_at": "zone-boundary point k = (0, 0.5, 1)", "valence_spin_splitting_meV": 0, "valence_spin_splitting_coefficient_α_eV_Å": 0, "conduction_spin_splitting_meV": 0, "conduction_spin_splitting_coefficient_α_eV_Å": 0}, "ground_state": {"method": "r²SCAN+rVV10", "program": "dft", "energy_above_hull_meV_per_atom": 0, "magnetic_order": "none"}, "notes_on_the_results": {"notes": ["Without the coupling, the valence edge at Γ has three levels within 21 meV. With it, the second pair of levels there lies 62 meV lower than the first, and the third 200 meV lower. The closest fit to one threefold level has a split-off energy of 168 meV. That doesn't count as a value, since the fit misses one of the levels by 24 meV.", "Without the coupling, the conduction edge isn't a threefold level that lies clear of the other bands, so it gets no split-off energy."]}, "run_times": {"this_property": ["r²SCAN single point, 2 runs (4 atoms): 2 s (100 k-points) and 9 s (392 k-points) on 4 vCPUs.", "r²SCAN single point with band energies, 2 runs (4 atoms, 100 k-points): 2 s (bands at 8 k-points) and 7 s (bands at 50 k-points) on 4 vCPUs.", "r²SCAN+SOC single point with band energies (4 atoms, 100 k-points, with a search for the band edges over many further k-points): 20 s on 16 vCPUs (Intel Xeon).", "Together these used 6.7 vCPU-minutes."]}}